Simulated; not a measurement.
{"formula": "Cs2AgInF6", "space_group": "Fm-3m", "property": "orbital make-up of the electronic states", "method": {"name": "r²SCAN, with Löwdin's projections of the states", "program": "our DFT code", "known_error": "In our tests on 61 crystals, our DFT code and VASP agreed within 0.05 eV on a centre and 1 point on a share nine times in ten, but another choice of orbitals often changes a share by 10 to 60% of itself, and typically moves a centre by 0.1 eV, or by 0.3 for an early metal's d and 0.7 for a metal's p."}, "notes": ["Our DFT code projects the states on free atoms' orbitals, made orthogonal by Löwdin's method, and our own script averages over energy, so counts and shares are approximate.", "A shell's centre is the mean energy of the middle 80% of its filled states, over all its element's atoms, and its marks are the means around their 10% and 90% points. Its count includes its share of the bonds, so a formally empty shell has one too.", "What a shell has below the lowest energy that is counted, as in the 2s bands of N, O and F, is left out, so its count can be short.", "Energies are from the valence-band top, and states are counted down to −12 eV, or −17 for Cs 5p and In 5s. A shell may have gaps between its marks, so its centre is a mean and needn't be a level. Weight in a distant band can pull a mark far out, and the centre too.", "The shares of the highest filled and the lowest empty state are means over any states that are degenerate with them. Those within 0.3 eV can differ, since a flatter band nearby can outweigh that state.", "The empty d shell of Cs isn't projected on, so the other atoms' shares take in part of that weight.", "These states are calculated without spin–orbit coupling, which would split Cs 5p and In 5p.", "The remaining notes are on the crystal's structure and ground state.", "r²SCAN puts Cu's and Ag's filled d levels too high, so such a compound's gap is typically 1 to 2 eV too narrow, and can close."], "caution": "Some of these results are doubtful; see the notes after them.", "values": {"filled_shells": {"Cs 5p": {"electrons_per_atom": 5.9, "centre_eV": -6.69, "lower_mark_eV": -6.9, "upper_mark_eV": -5.5}, "Ag 4d": {"electrons_per_atom": 10.0, "centre_eV": -0.79, "lower_mark_eV": -2.5, "upper_mark_eV": -0.2}, "In 5s": {"electrons_per_atom": 0.4, "centre_eV": -6.19, "lower_mark_eV": -6.3, "upper_mark_eV": -4.5}, "In 5p": {"electrons_per_atom": 0.6, "centre_eV": -4.91, "lower_mark_eV": -6.8, "upper_mark_eV": -3.1}, "F 2p": {"electrons_per_atom": 5.7, "centre_eV": -3.38, "lower_mark_eV": -5.1, "upper_mark_eV": -2.7}}, "shares_within_0.3_eV_of_the_valence_band_top_percent": {"Ag 4d": 80, "F 2p": 18, "the rest": 2}, "shares_within_0.3_eV_of_the_conduction_band_bottom_percent": {"In 5s": 18, "F 2p": 3, "the rest": 78}, "shares_of_the_highest_filled_state_percent": {"Ag 4d": 75, "F 2p": 23, "the rest": 2}, "shares_of_the_lowest_empty_state_percent": {"In 5s": 18, "F 2p": 2, "the rest": 81}}, "structure": {"cell": {"a": 9.055}, "sites": [["Cs", "8c", 0.25, 0.25, 0.25], ["Ag", "4a", 0, 0, 0], ["In", "4b", 0.5, 0.5, 0.5], ["F", "24e", 0.2696, 0, 0]], "relaxed_in": "r²SCAN", "starting_structure": "a calculated one from the Materials Project"}, "ground_state": {"method": "r²SCAN", "program": "our DFT code", "energy_above_hull_meV_per_atom": 0, "magnetic_order": "none"}, "notes_on_the_results": {"notes": ["The highest energy at which Cs 5p holds most of the states is −6.35 eV, with no empty range between that and the next filled states.", "The rest of the states lies in shells that aren't named, such as most elements' outer s, or in no orbital, as between the atoms. At the conduction-band bottom it is so large that the named shells are a poor description. Most metals' empty p shells aren't projected on, so their neighbours' counts and shares take in part of that weight."]}, "run_times": {"this_property": ["Our DFT code, r²SCAN single point with density of states (10 atoms, 5×5×5 k-mesh, 11×11×11 k-mesh for the density of states): 7 s on 16 vCPUs (Intel Xeon)."]}}